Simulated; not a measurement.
{"formula": "RhGe", "space_group": "Pnma", "property": "relaxed structure and ground state", "method": {"name": "PBE0", "program": "dft", "in_general": "The crystal is relaxed with density functional theory in a plane-wave PAW code, using PBE0, a hybrid functional with a quarter of exact exchange, with spin. DFT starts from a learned potential's guess (PET-MAD or PET-OMat) where that lies near the starting structure, and from the starting structure too where the guess goes far. A few collinear magnetic orders are tried wherever a moment survives, and the relaxation keeps the starting symmetry unless such an order lowers it. All this is at 0 K, for perfectly ordered crystals, without zero-point energy, spin–orbit coupling, a Hubbard U or long-range dispersion forces. Here r²SCAN relaxes each crystal first and searches its magnetic orders. PBE0 then relaxes it again on a coarser k-mesh, and its energy is corrected to the usual mesh by the change that r²SCAN shows between the two. In HSE06, where we tested it, that leaves an error of about 2 meV per atom in an insulator, and up to 20 in a metal. Where both functionals give a crystal no moments and a gap of over 0.15 eV, and r²SCAN shows that the coarser mesh displaces its structure, that is corrected in the same way."}, "notes": ["PBE0 began from r²SCAN's result, and ran on a coarser k-mesh. Its energy is corrected to the usual mesh by the change that r²SCAN shows between the two, which in a metal leaves it uncertain by 5 to 20 meV per atom."], "values": {"volume_Å3_per_atom": 14.8, "density_g_per_cm3": 9.85, "formation_energy_eV_per_atom": -0.772, "band_gap_eV": 0.0, "magnetic_order": "none"}, "structure": {"cell": {"a": 5.671, "b": 3.229, "c": 6.467}, "sites": [["Rh", "4c", 0.0032, 0.25, 0.2036], ["Ge", "4c", 0.1919, 0.25, 0.5612]], "relaxed_in": "PBE0", "starting_structure": "a measured one from the Crystallography Open Database", "before_relaxation": {"space_group": "Pnma", "cell": {"a": 5.7, "b": 3.25, "c": 6.48}, "sites": [["Rh", "4c", 0.007, 0.25, 0.202], ["Ge", "4c", 0.191, 0.25, 0.564]]}}, "measured": ["Measured at an unlisted temperature: a = 5.700 Å, b = 3.250 Å and c = 6.480 Å (Wyckoff, Crystal Structures, volume 1, 1963; COD 9008941). The relaxed volume is 1.4% smaller. In the measured cell, the relaxed fractional coordinates put every atom within 0.03 Å of its measured place."], "notes_on_the_results": {"notes": ["Relaxed RhGe: space group Pnma, 8 atoms in the primitive cell, 14.80 Å³ per atom, 9.85 g/cm³", "Neighbours: Rh has 6 Ge at 2.46 to 2.55 Å and 4 Rh (2 at 2.90 and 2 at 3.09 Å). Ge has 6 Rh at 2.46 to 2.55 Å and 2 Ge at 2.82 Å.", "Formation energy: −0.772 eV per atom, from fcc Rh (space group Fm-3m) and Ge (space group Fd-3m).", "Magnetism: no moments. No lower state with moments came from a search in r²SCAN, or from a start with high spins in PBE0.", "r²SCAN had relaxed the crystal to 15.11 Å³ per atom.", "Band gap (PBE0): none, so it is a metal."]}, "run_times": {"this_calculation": ["r²SCAN single point, 7 runs (8 atoms): from 7 s (756 k-points) to 22 s (720 k-points) on 4 vCPUs, summing to 77 s.", "r²SCAN relaxation (8 atoms, 320 k-points, 6 steps): 14 s on 4 vCPUs (Intel Xeon 6975P-C).", "PBE0 single point, 3 runs (8 atoms, 108 k-points): from 85 s to 4.0 min (spin-polarised) on 16 vCPUs, summing to 7.4 min.", "PBE0 relaxation (8 atoms, 108 k-points, 7 steps): 6.0 min on 16 vCPUs (Intel Xeon).", "Together these used 3.7 vCPU-hours."]}}